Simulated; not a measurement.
{"formula": "HfS2", "space_group": "P-3m1", "property": "point defect", "of": {"defect": "Ti on Hf's site"}, "method": {"name": "r²SCAN+rVV10 supercell at one k-point, searched from several starting structures in PBEsol, corrected for its size, and set against HSE06's band edges, with the energies of the states that are stable or nearly so from a larger supercell of 108 atoms", "program": "VASP 6.6.1, with our DFT code for the band edges and the permittivity, and pydefect 0.10.1 for the correction", "known_error": "Twenty-nine levels of Ti to Cu, nearly all in tetrahedral semiconductors, were 0.2 eV from measured ones on average, but both in gaps of over 3.5 eV were 0.8 too high; formation energies were 0.5 eV off for Schottky and Frenkel pairs, nearly all in halides, and a like calculation of neutral oxygen vacancies was 0.8 eV off; those tests had no larger supercell. This method failed a later check on 3d metals on a host atom's site, though it would have passed without the cases in Ge. It missed 8 of 35 measured levels, and we allowed at most a fifth. With each missed one put at a band edge, it was off by 19% of the gap on average, and a guess of mid-gap by 23%. That leaves out 10 more, which it hadn't been run for. Of the 19 in hosts other than Ge it missed 1, and was off by 10%, against that guess's 24%."}, "notes": ["Charges from +2 to −2 were calculated, in a supercell of 54 atoms whose images lie 10.9 Å apart. There, at one mean-value k-point, away from Γ, VASP relaxed 18 defect structures with PBEsol, and then, with r²SCAN+rVV10, the best at each charge that the defect held. A relaxation stops, often at its first step in the second functional, once it is predicted to gain under 4 meV more in the first or 8 meV in the second, and that gain is counted. One that runs out of steps may have up to 50 meV left. The size correction (after Kumagai and Oba) uses a static permittivity of 5 to 36 by axis.", "Where Ti has a partly filled d or f shell, its levels are less sure, since r²SCAN misplaces such a shell.", "The remaining notes are on the crystal's structure and ground state.", "The gap in r²SCAN+rVV10 is typically 20 to 30% too narrow, by our tests."], "caution": "Some of these results are doubtful; see the notes after them.", "values": {"host_band_gap_eV": 1.86, "stable_charges": [0, -1], "transition_levels": [{"charges": "0/-1", "above_valence_band_eV": 1.53, "below_conduction_band_eV": 0.33}], "formation_energy_with_fermi_level_at_valence_band_top_eV": {"+2": 1.06, "0": 0.25, "-1": 1.78, "-2": 4.05}, "formation_energy_with_fermi_level_in_mid_gap_eV": 0.25, "growth_for_these_energies": {"favours_the_defect": "most", "chemical_potentials_from_elements_at_0_K_eV": {"Ti": -3.1, "Hf": -3.98}, "in_equilibrium_with": ["solid TiS₂ from the Materials Project"]}, "unpaired_electrons": {"0": 0, "-1": 1}, "capture_of_a_carrier": {"charge_before": -1, "captures": "hole", "zero_phonon_line_eV": 1.53, "relaxation_energy_eV": 0.39, "mean_phonon_energy_meV": 35, "huang_rhys_factor": 11.2, "classical_barrier_to_nonradiative_capture_eV": 0.83, "emission_peak_if_radiative_eV": 1.14, "emission_width_at_300_K_eV": 0.36}}, "structure": {"cell": {"a": 3.63, "c": 5.88}, "sites": [["Hf", "1a", 0, 0, 0], ["S", "2d", "1/3", "2/3", 0.2445]], "relaxed_in": "r²SCAN+rVV10", "starting_structure": "a calculated one from the Materials Project"}, "ground_state": {"method": "r²SCAN+rVV10", "program": "our DFT code", "energy_above_hull_meV_per_atom": 0, "magnetic_order": "none"}, "notes_on_the_results": {"notes": ["Aligned by the mean electrostatic potential, HSE06's valence-band top lies 0.30 eV below r²SCAN+rVV10's, and its conduction-band bottom 0.20 eV above r²SCAN+rVV10's, whose gap is 1.35 eV with the supercell's settings. These values leave out spin–orbit coupling, which hardly changes the ground state's gap. Unless it is said below, a deep level stays put while those edges move, so its depth changes by that edge's shift.", "With r²SCAN+rVV10, VASP also relaxed the states that are stable or nearly so in a larger supercell, of 108 atoms whose images lie 13.9 Å apart, and corrected them likewise. That changed their energies by 0.00 eV at 0 and −0.06 eV at −1. The results include those changes, while the structures, the relaxation that follows a capture and any other state's energy are the first cell's. Counting from the valence-band top, the first cell alone gave (0/−1) at 1.59 eV.", "No positive state was found to be stable in the gap (though the crossing (+2/0) lies only 0.41 eV inside the valence band).", "At a charge of 0, it has 6 S at 2.45 Å, where Hf had 6 S at 2.54 Å. At a charge of −1, with one unpaired electron and 81% of the atoms' spin on one Ti, it has 6 S at 2.49 to 2.54 Å, where Hf had 6 S at 2.54 Å.", "At a charge of −1 the defect can capture a hole from the valence-band top, which frees 1.53 eV. The atoms then move, by 1.6 amu^½ Å in mass-weighted distance, and give 0.39 eV to phonons, so the emission peaks at 1.14 eV. Of that relaxation, 0.21 eV is the correction for the cell's size, mostly for the ions' polarisation beyond it. The motion and its forces are only those within the cell. By the forces that set off that motion, the phonons' mean energy is 35 meV, and so the Huang–Rhys factor is 11. That makes the band 0.27 eV wide at half its height in the cold, and 0.36 eV at 300 K. The two states' parabolas cross 0.83 eV up, which is the classical barrier to capture without light. Any error in HSE06's gap passes into these energies. Stiff modes rule the phonons' mean energy, so the Huang–Rhys factor is a lower bound. This isn't the light of a transition within Ti's own d or f shells, which wasn't calculated. In our tests in GaN, this method's emission peaks were 0.15 to 0.9 eV too low.", "With the Fermi level at the valence-band top, the formation energy is 1.93 eV at a charge of +1. By these runs that charge is never stable, and in a larger cell the defect may not keep it.", "With the Fermi level less than 0.08 eV below the conduction-band bottom its energy is below zero, so it would form until it had pushed the Fermi level back.", "At a charge of −2, where it isn't stable, the last carriers may be the band's own, which only so small a cell holds near the defect. An electron that might trap itself beside it wasn't sought. Only the nearest neighbours are listed, so longer bonds may be left out.", "This defect has settled charges or levels only in r²SCAN+rVV10, so no other functional confirms them.", "The remaining notes are on the crystal's structure and ground state.", "Only estimates put some other structures of this formula higher, so one may still be lower. They rest on stored DFT results in our DFT code's r²SCAN, shifted by a fit to the scale of our DFT code's r²SCAN+rVV10. Only the shift depends on structures that a learned potential relaxed."]}, "run_times": {"this_property": ["Our DFT code, r²SCAN single point, 2 runs (3 atoms): 3 s (196 k-points) and 5 s (700 k-points) on 4 vCPUs (AMD EPYC).", "Our DFT code, r²SCAN single point with band energies, 3 runs (3 atoms): from 4 s (320 k-points, bands at 4 k-points) to 6 s (196 k-points, bands at 119 k-points) on 4 vCPUs (AMD EPYC), summing to 15 s.", "Our DFT code, HSE06 single point with band energies (3 atoms, 288 k-points, bands at 4 k-points): 27 s on 16 vCPUs (AMD EPYC).", "Our DFT code, r²SCAN DFPT Γ-point phonons, permittivity and Born charges with their ground state (3 atoms, 288 k-points, further k-points of its own for the field's response): 22 s on 4 vCPUs (AMD EPYC).", "pydefect, finite-size charge corrections, 23 runs: 2 to 4 s each on 4 vCPUs (AMD EPYC), summing to 51 s.", "Its runs, timed or not, include those on the perfect crystal, and any on an element, but not those behind its hull of competing phases."]}}